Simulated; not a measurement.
{"formula": "NaLi2TiF8", "space_group": "P2/m", "property": "effective masses", "method": {"name": "r²SCAN without spin–orbit coupling or phonons, as the bare bands' conductivity masses, averaged over each edge's carriers at 300 K", "program": "The DFT code and BoltzTraP2 26.3.1"}, "notes": ["A carrier's mass is the harmonic mean over directions.", "The distance to the next band is the least at one k-point, among the states within 0.1 eV of the edge.", "A density-of-states mass is that of one band with both spins which would hold as many carriers.", "The moments are held in their order, which a real crystal may have lost at 300 K. Another order, even of nearly the same energy, can halve or double a heavy mass.", "Values are capped at 50 mₑ. A heavier mass is only rough, and the interpolation's noise can make it far too light.", "Coordinates of k are in the reciprocal axes of the conventional cell.", "The remaining notes are on the crystal's structure and ground state.", "Where the moments lie on non-metals, the gap in r²SCAN can be far narrower than a hybrid functional's.", "r²SCAN can choose the wrong magnetic order, or give one to a crystal that really has none."], "caution": "Some of these results are doubtful; see the notes after them.", "structure": {"cell": {"a": 4.591, "b": 6.499, "c": 4.663, "beta": 90.1}, "sites": [["Na", "1a", 0, 0, 0], ["Li", "2l", 0.5, 0.2731, 0.5], ["Ti", "1b", 0, 0.5, 0], ["F", "2m", 0.3362, 0, 0.3698], ["F", "2n", 0.278, 0.5, 0.2958], ["F", "4o", 0.2057, 0.2908, 0.8133]], "relaxed_in": "r²SCAN", "starting_structure": "a calculated one from the Alexandria database"}, "values": {"electron_mass_mₑ": 12, "electron_masses_by_direction_mₑ": {"at 8° from [101]": 4.5, "at 8° from [10−1]": 42, "along b": "over 50"}, "electron_density_of_states_mass_mₑ": 8.9, "effective_density_of_conduction_states_at_300_K_per_cm3": 6.6e+20, "conduction_bottom_at": "zone-boundary point k = (0.5, 0, 0)", "distance_to_the_next_conduction_band_of_its_spin_eV": 2.85, "distance_to_the_conduction_bottom_of_the_other_spin_eV": 2.95, "hole_mass_mₑ": 16, "hole_masses_by_direction_mₑ": {"at 4° from a": 7.8, "at 4° from the normal to the ab plane": 24, "along b": "over 50"}, "hole_density_of_states_mass_mₑ": 11, "effective_density_of_valence_states_at_300_K_per_cm3": 9.2e+20, "valence_top_at": "zone-boundary point k = (0.5, 0.5, −0.5)", "distance_to_the_next_valence_band_of_its_spin_eV": 0.16, "distance_to_the_valence_top_of_the_other_spin_eV": 0.16}, "ground_state": {"method": "r²SCAN", "program": "dft", "energy_above_hull_meV_per_atom": 42, "magnetic_order": "ferromagnetic", "kind_of_order_is_decided_in_this_method": false}, "notes_on_the_results": {"notes": ["Electrons, whose edge lies at the zone-boundary point k = (0.5, 0, 0): 4.54 mₑ at 8° from [101], 42.4 at 8° from [10−1] and 130 along b, with a harmonic mean of 11.9. Their density-of-states mass, that of one band with both spins which would hold as many carriers as all their valleys do, is 8.86 mₑ. At the edge's own wavevector, the next band of its spin lies 2.95 eV higher. Among the states within 0.1 eV of the edge, that vertical distance falls to about 2.85 eV. The other spin's edge lies about 2.95 eV higher.", "Holes, whose edge lies at the zone-boundary point k = (0.5, 0.5, −0.5): 7.76 mₑ at 4° from a, 23.8 at 4° from the normal to the ab plane and 57 along b, with a harmonic mean of 15.9. Their density-of-states mass, that of one band with both spins which would hold as many carriers as all their valleys do, is 11.1 mₑ. At the edge's own wavevector, the next band of its spin lies 0.43 eV lower. Among the states within 0.1 eV of the edge, that vertical distance falls to about 0.16 eV. The other spin's edge lies about 0.16 eV lower.", "HSE06 puts the valence top at Γ, so the holes' masses may differ from these.", "The gap of these bands, 2.15 eV, is well under HSE06's, 4.12, so their edges may be other states than the real ones, or have other shapes.", "The remaining notes are on the crystal's structure and ground state.", "The magnetic order is undecided, since the lowest states are too close to rank with confidence.", "The gap depends on the order: in r²SCAN and on the same k-points, another state, with opposed spins and no net moment, has a gap that is 0.08 eV wider."], "on_the_method": {"known_error": "We have no test on magnets or on bands as narrow as its electrons' and holes', whose masses depend strongly on the functional, and whose real carriers often hop as small polarons."}}, "run_times": {"this_property": ["r²SCAN single point with band energies, 4 runs (12 atoms, 256 k-points, spin-polarised): from 13 s (bands at 125 k-points) to 18 s (bands at 320 k-points) on 16 vCPUs (Intel Xeon), summing to 59 s.", "BoltzTraP2, band interpolation and Boltzmann transport (12 atoms, 8 bands, 375 irreducible k-points): 5 s on 4 vCPUs (Intel Xeon).", "Together these used 16 vCPU-minutes."]}}